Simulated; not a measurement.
{"material": "amorphous SiO₂/largely crystalline HfO₂ with an oxide layer of Hg, at 10.9×10¹⁴ cations/cm²", "family": "thinner and thicker dipole layers between amorphous silica and largely crystalline hafnia", "design": {"dopant": "Hg", "codopant": null, "share": 50, "cations": 12}, "added_cations_1e14_per_cm2": {"Hg": 10.88}, "method": "Learned potentials made this structure. NEP89 quenched the two films, and PET-MAD relaxed them, and then, with every mass set to 25 u, melted the middle of the stack at 5000 K, held it at 3200 K for 4.5 ps, cooled it to 1400 K in 9 ps and then to 100 K, and relaxed it. r²SCAN at 500 eV (PAW, Γ point, dipole correction) then relaxed it for up to 12 steps, towards 0.12 eV/Å. Atoms tagged 0 stayed where the potentials put them, and those tagged 2 moved as one body. The undoped stacks' and crystalline oxides' values were calculated beforehand in the DFT code, with the same PAW files. A threshold shift is the vacuum step of a blank, which is the same stack with a layer of HfO₂, less this stack's. The blank's layer has as many cations as this one. What HSE06 adds to the blank is taken from a blank with eight. No cell was tested for whether bonds still join the silica to the hafnia.", "check_against_measurements": "At this dose the method failed its check. With La, Al and Y, mean shifts from the blank were 0.37 V off, where predicting no shift gives 0.29, though the three came out in the measured order. From the stack with no layer, which wasn't the check's zero, they were 0.20 V off. The measured values were interpolated or scaled from other doses, and the other elements and quantities are unchecked at this one. No measured shift was compared for Hg.", "limits": "There is no silicon channel, gate metal or fixed charge, and the layer was put at the interface by hand. The potentials have no explicit long-range electrostatics. PET-MAD's energies favour large dipoles more than r²SCAN's do, so it probably exaggerates differences between layers. The slab's free faces can set its gap. The melt's height is fixed by an assumed volume for each oxide, which the added thickness mostly repeats.", "note": "This is one small glass. Its step scatters from glass to glass by 0.6 to 1.2 V, depending on the layer, so only the mean of many is a prediction. A state's shares are as the DFT code divides it among the atoms, and another division would give other shares.", "zero_of_the_shifts": "The blank only adds HfO₂ to HfO₂, which should shift nothing, yet its vacuum step lies 0.41 ± 0.05 V from that of the stack with no layer, for an unknown cause. So the zero of these shifts is unsure by about that much, and those from the blank were mostly more negative than the measured ones.", "left_out_of_the_mean_because": "the gap was under 0.2 eV", "r2SCAN": {"vacuum_step_hafnia_less_silica_eV": -1.088, "slab_gap_eV": 0.033, "highest_filled_state_shares": {"O": 0.88, "Si": 0.0, "Hf": 0.03, "Hg": 0.09}, "lowest_empty_state_shares": {"O": 0.88, "Si": 0.0, "Hf": 0.04, "Hg": 0.08}, "threshold_shift_V": -0.782, "largest_force_left_eV_per_angstrom": 0.116, "dopants": {"Hg": {"effective_coordination_number": 2.09, "oxygen_bond_angstrom": 2.069, "share_of_its_oxygens_on_Si": 0.33, "share_of_its_oxygens_on_Hf": 0.5}}, "Si_O_Si_bridges": 44, "oxygens_on_one_Si": 8, "O_O_bonds": 0}, "structure_from_the_learned_potentials": {"cell_angstrom": [10.5, 10.5, 30.0], "elements": "O Si Si O Si Si O O O O O O O O Si Si O Si O O Si O Si O O O O O O O O O Si Si Si Si O Si O O O O O O O O O Si Si Si O O Si O Si Si Si O O Si O Si O O O O O O O O Si O O O O Hf O Hf Hf O O Hf O O Hf O O O O O O O O O Hf O O O O Hf Hf O Hf Hf Hf O O Hf O Hf O O Hf Hf Hf O Hf O Hf Hf O Hf O O O O O O O O O O O O Hf O O Hf O O Hf Hf O O O O O Hg O O Hg Hg Hg Hg O Hg Hg Hg O Hg Hg O O O O Hg Hg O", "tags": "001111010100100111101010100001111000001110011111100001000101111000001001212112212111211222221112121212211222212222211212111111122121111222211212111111111111111111111111", "positions_angstrom": [[3.792, 8.636, 7.488], [7.759, 6.128, 5.755], [9.284, 1.305, 9.251], [7.634, 8.648, 10.735], [9.067, 8.744, 9.935], [1.432, 2.289, 13.914], [2.529, 9.743, 5.559], [4.336, 5.06, 9.691], [0.84, 8.974, 7.362], [9.335, 7.377, 9.025], [9.82, 1.981, 7.89], [0.315, 0.647, 5.87], [10.355, 8.888, 10.878], [5.934, 2.507, 5.464], [5.158, 8.145, 8.229], [6.674, 9.916, 11.184], [9.092, 3.589, 11.713], [3.213, 1.073, 8.91], [5.188, 9.51, 11.848], [5.305, 6.587, 7.847], [0.64, 0.79, 16.472], [7.894, 6.068, 7.366], [5.178, 4.028, 10.625], [7.062, 10.428, 5.419], [8.025, 2.308, 9.749], [6.581, 5.103, 5.307], [7.075, 1.338, 7.617], [5.059, 8.904, 5.182], [7.426, 7.683, 5.346], [4.991, 8.219, 9.79], [2.701, 8.204, 11.126], [6.313, 0.218, 9.842], [8.057, 3.803, 10.496], [0.003, 4.905, 5.894], [1.467, 10.311, 6.644], [2.9, 5.617, 5.688], [6.392, 8.9, 7.487], [5.436, 4.038, 5.772], [4.074, 3.709, 11.763], [6.685, 4.491, 11.093], [10.354, 1.559, 10.45], [0.161, 3.307, 5.741], [8.515, 2.015, 5.568], [5.621, 2.733, 9.825], [1.477, 1.316, 15.159], [0.03, 1.975, 13.1], [2.82, 2.247, 9.96], [10.408, 2.648, 11.642], [6.073, 1.491, 8.9], [7.073, 1.446, 5.998], [10.377, 5.223, 7.493], [4.625, 1.343, 8.196], [3.629, 8.592, 5.852], [8.75, 4.835, 9.49], [6.535, 8.962, 5.848], [9.963, 1.967, 6.27], [4.356, 5.309, 8.112], [3.994, 9.778, 15.424], [9.2, 5.596, 5.173], [2.72, 2.844, 11.469], [3.394, 10.315, 9.918], [4.007, 9.067, 10.778], [9.005, 10.209, 9.12], [1.372, 5.433, 5.22], [4.016, 4.548, 5.101], [2.956, 5.472, 7.313], [5.168, 4.098, 7.387], [2.117, 0.875, 7.717], [1.517, 9.994, 16.912], [3.246, 7.139, 5.28], [9.157, 5.873, 8.346], [7.519, 0.363, 12.183], [4.281, 7.479, 24.899], [5.757, 6.341, 14.236], [0.784, 10.294, 24.854], [5.956, 5.051, 20.678], [4.293, 3.907, 21.32], [0.783, 3.674, 23.364], [4.284, 8.925, 23.377], [6.512, 1.322, 20.458], [6.036, 5.089, 22.883], [2.63, 4.928, 20.632], [0.556, 1.949, 17.596], [1.569, 3.846, 14.324], [4.283, 3.673, 23.366], [9.486, 6.544, 12.856], [1.935, 6.383, 19.437], [6.035, 10.339, 22.893], [0.782, 5.039, 24.839], [7.781, 10.293, 24.854], [7.785, 5.04, 24.839], [2.534, 5.088, 22.883], [7.854, 9.295, 21.247], [7.81, 1.434, 17.768], [0.661, 2.66, 19.46], [7.781, 2.235, 24.895], [9.856, 9.641, 18.875], [7.781, 7.48, 24.898], [7.72, 3.773, 21.269], [6.032, 6.335, 24.469], [7.764, 2.512, 19.579], [4.281, 2.233, 24.897], [0.783, 8.927, 23.38], [3.468, 6.626, 18.022], [9.256, 5.303, 20.708], [2.534, 2.559, 23.082], [9.533, 7.812, 23.088], [7.783, 8.926, 23.378], [9.532, 10.339, 22.898], [6.013, 9.96, 20.425], [6.032, 7.812, 23.086], [2.532, 10.34, 22.895], [9.532, 6.334, 24.469], [9.531, 1.092, 24.478], [2.533, 6.335, 24.469], [3.806, 1.422, 17.024], [0.561, 7.908, 18.64], [0.783, 2.236, 24.894], [9.612, 10.157, 20.78], [6.032, 1.088, 24.476], [6.861, 9.514, 18.699], [8.323, 9.803, 17.409], [4.427, 8.239, 17.527], [0.734, 4.092, 21.177], [0.787, 9.118, 21.278], [7.496, 6.243, 20.598], [6.244, 3.869, 19.038], [9.532, 2.56, 23.084], [4.287, 10.291, 24.851], [2.599, 1.879, 12.786], [4.284, 5.039, 24.84], [4.349, 9.058, 21.325], [2.421, 3.616, 19.192], [1.492, 1.134, 20.399], [2.635, 10.057, 20.703], [9.534, 5.088, 22.882], [6.031, 2.56, 23.083], [7.782, 3.674, 23.365], [2.534, 7.814, 23.087], [8.753, 4.501, 15.34], [3.467, 9.997, 17.591], [2.533, 1.09, 24.477], [9.396, 3.946, 19.179], [0.783, 7.48, 24.898], [9.649, 0.319, 16.069], [9.421, 1.559, 20.283], [7.258, 9.308, 15.771], [7.604, 6.429, 13.52], [1.248, 3.586, 11.413], [1.653, 7.13, 17.047], [4.923, 1.027, 14.904], [8.367, 2.861, 16.436], [0.219, 5.181, 13.669], [9.029, 6.168, 16.415], [5.994, 2.696, 14.498], [4.662, 2.725, 18.295], [7.596, 10.166, 14.047], [1.571, 8.488, 9.249], [9.996, 6.886, 19.912], [0.613, 8.536, 12.8], [5.01, 8.065, 14.974], [4.172, 0.177, 19.416], [2.278, 8.974, 19.069], [4.085, 5.386, 16.689], [4.405, 5.985, 19.781], [5.03, 4.162, 15.459], [1.344, 8.127, 15.213], [9.424, 7.928, 17.209]]}, "structure_after_r2SCAN": {"cell_angstrom": [10.5, 10.5, 30.0], "elements": "O Si Si O Si Si O O O O O O O O Si Si O Si O O Si O Si O O O O O O O O O Si Si Si Si O Si O O O O O O O O O Si Si Si O O Si O Si Si Si O O Si O Si O O O O O O O O Si O O O O Hf O Hf Hf O O Hf O O Hf O O O O O O O O O Hf O O O O Hf Hf O Hf Hf Hf O O Hf O Hf O O Hf Hf Hf O Hf O Hf Hf O Hf O O O O O O O O O O O O Hf O O Hf O O Hf Hf O O O O O Hg O O Hg Hg Hg Hg O Hg Hg Hg O Hg Hg O O O O Hg Hg O", "tags": "001111010100100111101010100001111000001110011111100001000101111000001001212112212111211222221112121212211222212222211212111111122121111222211212111111111111111111111111", "positions_angstrom": [[3.792, 8.636, 7.488], [7.759, 6.128, 5.755], [9.355, 1.316, 9.288], [7.612, 8.64, 10.72], [9.076, 8.731, 9.974], [1.584, 2.05, 13.908], [2.529, 9.743, 5.559], [4.384, 5.062, 9.703], [0.84, 8.974, 7.362], [9.338, 7.38, 9.029], [9.82, 1.981, 7.89], [0.315, 0.647, 5.87], [10.334, 8.798, 10.965], [5.934, 2.507, 5.464], [5.158, 8.145, 8.229], [6.662, 9.896, 11.216], [9.204, 3.596, 11.745], [3.215, 1.064, 8.903], [5.163, 9.495, 11.86], [5.305, 6.587, 7.847], [0.893, 0.462, 16.444], [7.894, 6.068, 7.366], [5.253, 4.026, 10.616], [7.062, 10.428, 5.419], [8.115, 2.296, 9.818], [6.581, 5.103, 5.307], [7.075, 1.338, 7.617], [5.059, 8.904, 5.182], [7.426, 7.683, 5.346], [4.996, 8.235, 9.787], [2.698, 8.174, 11.101], [6.321, 0.27, 9.912], [8.14, 3.792, 10.536], [0.003, 4.905, 5.894], [1.467, 10.311, 6.644], [2.9, 5.617, 5.688], [6.392, 8.9, 7.487], [5.436, 4.038, 5.772], [4.17, 3.634, 11.76], [6.754, 4.452, 11.145], [10.464, 1.584, 10.456], [0.161, 3.307, 5.741], [8.515, 2.015, 5.568], [5.709, 2.795, 9.733], [1.65, 0.955, 15.062], [0.136, 1.913, 13.126], [2.854, 2.258, 9.939], [10.507, 2.637, 11.683], [6.073, 1.481, 8.89], [7.073, 1.446, 5.998], [10.377, 5.223, 7.493], [4.625, 1.343, 8.196], [3.629, 8.592, 5.852], [8.776, 4.84, 9.509], [6.535, 8.962, 5.848], [9.963, 1.967, 6.27], [4.356, 5.309, 8.112], [4.237, 9.428, 15.456], [9.2, 5.596, 5.173], [2.814, 2.783, 11.471], [3.384, 10.313, 9.921], [3.998, 9.062, 10.77], [9.069, 10.217, 9.194], [1.372, 5.433, 5.22], [4.016, 4.548, 5.101], [2.956, 5.472, 7.313], [5.168, 4.098, 7.387], [2.117, 0.875, 7.717], [1.796, 9.69, 16.912], [3.246, 7.139, 5.28], [9.157, 5.873, 8.346], [7.503, 0.249, 12.301], [4.571, 7.145, 24.926], [5.888, 5.979, 14.193], [1.074, 9.959, 24.882], [6.245, 4.75, 20.712], [4.599, 3.575, 21.327], [1.073, 3.339, 23.392], [4.574, 8.591, 23.404], [6.818, 0.99, 20.498], [6.326, 4.754, 22.91], [2.923, 4.577, 20.702], [0.855, 1.634, 17.56], [1.812, 3.545, 14.482], [4.573, 3.338, 23.394], [9.744, 6.376, 13.225], [2.178, 6.123, 19.582], [6.325, 10.004, 22.92], [1.072, 4.705, 24.866], [8.071, 9.959, 24.881], [8.075, 4.706, 24.867], [2.824, 4.753, 22.911], [8.143, 8.956, 21.266], [8.061, 1.093, 17.792], [0.956, 2.336, 19.426], [8.071, 1.901, 24.922], [10.114, 9.32, 18.912], [8.071, 7.146, 24.925], [8.004, 3.456, 21.28], [6.322, 6.001, 24.496], [8.046, 2.169, 19.596], [4.571, 1.899, 24.925], [1.073, 8.593, 23.407], [3.681, 6.261, 18.057], [9.567, 4.871, 20.75], [2.824, 2.224, 23.109], [9.823, 7.478, 23.115], [8.073, 8.592, 23.405], [9.822, 10.005, 22.925], [6.324, 9.634, 20.492], [6.322, 7.478, 23.114], [2.822, 10.005, 22.922], [9.822, 6.0, 24.497], [9.821, 0.758, 24.506], [2.823, 6.001, 24.496], [4.137, 1.061, 17.044], [0.832, 7.642, 18.649], [1.073, 1.901, 24.921], [9.882, 9.854, 20.826], [6.322, 0.754, 24.503], [7.118, 9.184, 18.734], [8.571, 9.448, 17.422], [4.661, 7.848, 17.525], [1.019, 3.749, 21.182], [1.067, 8.808, 21.276], [7.853, 5.894, 20.525], [6.51, 3.539, 19.086], [9.822, 2.226, 23.111], [4.577, 9.957, 24.878], [2.701, 1.715, 12.714], [4.574, 4.705, 24.867], [4.629, 8.755, 21.321], [2.711, 3.335, 19.188], [1.822, 0.843, 20.379], [2.896, 9.748, 20.744], [9.824, 4.753, 22.909], [6.321, 2.226, 23.11], [8.072, 3.34, 23.392], [2.824, 7.479, 23.114], [8.874, 4.192, 15.392], [3.737, 9.621, 17.6], [2.823, 0.756, 24.504], [9.682, 3.592, 19.176], [1.073, 7.145, 24.926], [9.895, -0.034, 16.114], [9.725, 1.244, 20.291], [7.557, 8.877, 15.774], [7.806, 6.119, 13.649], [1.363, 3.565, 11.514], [1.899, 6.82, 17.083], [4.97, 0.711, 14.8], [8.547, 2.548, 16.474], [0.488, 4.951, 13.902], [9.213, 5.832, 16.491], [5.896, 2.393, 14.256], [4.939, 2.399, 18.331], [7.716, 9.855, 14.069], [1.546, 8.476, 9.247], [10.362, 6.456, 19.905], [0.763, 8.395, 12.816], [5.193, 7.702, 14.947], [4.452, -0.115, 19.4], [2.578, 8.661, 19.082], [4.328, 4.947, 16.829], [4.645, 5.657, 19.826], [5.094, 3.818, 15.392], [1.56, 7.832, 15.194], [9.664, 7.577, 17.294]]}, "run_times": ["melt and quench of 2 cells with the learned potential PET-MAD, 64 runs (168 atoms): 2,185 to 7,542 s each on 4 vCPUs (AMD EPYC, Intel Xeon).", "r²SCAN relaxation, 117 runs (168 atoms): 182 to 1,627 s each on 16 vCPUs (AMD EPYC, Intel Xeon).", "HSE06 single point, 3 runs (168 atoms): 560 to 1,955 s each on 16 vCPUs (AMD EPYC, Intel Xeon)."]}